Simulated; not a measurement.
{"formula": "Sc3Ir4P4", "space_group": "Immm", "property": "optical response and colour of a metal", "method": {"name": "r²SCAN", "program": "dft", "known_error": "In our tests on 21 metals, its reflectance near 633 nm missed the measured one by 4 percentage points in the median, but by 19 to 28 in copper, TiN and AuAl₂, and in an earlier test by 38 in VN."}, "notes": ["The spectrum is that of independent particles, without local fields or spin–orbit coupling. The free electrons' damping isn't calculated, but taken as 0.1 eV. The transitions between bands are smeared by 0.1 eV, and their lifetimes, which would smooth peaks and dips, are left out.", "A reflectance is a flat surface's at normal incidence, and the colour is that of its mirror reflection in daylight. They and ε are means over polarisations. The film is free-standing and has that mean ε, and the sunlight is AM1.5G. The sphere is far smaller than the wavelength, and a value for a range is a mean over photon energy. The dip is the lowest clear local minimum from 390 to 750 nm, and its place is only rough.", "The lowest plasmon is taken as the first energy at which ε₁ rises through zero with an ε₂ under 2, or under 5 if that zero is sharp. The strongest peak of energy loss can lie far higher. Over 8 eV ε₁ often grazes zero, so the plasmon can be many eV wide, and another zero could have counted. Its energy hasn't been tested against measurement."], "values": {"unscreened_plasma_energy_of_free_electrons_eV": 3.35, "least_unscreened_plasma_energy_over_polarisations_eV": 2.06, "polarisation_of_plasmon_and_onset": "along c", "lowest_plasmon_eV": 21.63, "interband_onset_eV": null, "reflectance_percent": {"450 nm": 46, "550 nm": 43, "633 nm": 41, "650 nm": 42}, "permittivity_at_633_nm": {"ε1": 8.8, "ε2": 13}, "dip_in_reflectance": {"wavelength_nm": 610, "reflectance_percent": 41}, "interband_ε2": {"0.5 eV": 32, "0.75 eV": 23, "1 eV": 15, "1.25 eV": 16, "1.5 eV": 17, "2 eV": 13, "3 eV": 18, "5 eV": 11}, "colour_CIELAB": {"L*": 72, "a*": -2, "b*": -4, "C*": 4}, "sunlight_absorbed_by_an_opaque_piece_percent": 52, "daylight_through_a_10_nm_film_percent": 28, "width_of_hyperbolic_range_eV": 0.0, "absorption_of_a_small_sphere_in_water_um2_per_um3": {"400 to 700 nm": 9.9, "700 to 1350 nm": 5.9}, "mean_interband_ε2_from_800_to_2500_nm": 19}, "structure": {"cell": {"a": 3.873, "b": 6.792, "c": 12.634}, "sites": [["Sc", "2a", 0, 0, 0], ["Sc", "4j", 0.5, 0, 0.3812], ["Ir", "8l", 0, 0.2939, 0.3277], ["P", "4h", 0, 0.194, 0.5], ["P", "4i", 0, 0, 0.2208]], "relaxed_in": "r²SCAN", "starting_structure": "a calculated one from the Alexandria database"}, "ground_state": {"method": "r²SCAN", "program": "dft", "energy_above_hull_meV_per_atom": 75, "magnetic_order": "none"}, "notes_on_the_results": {"notes": ["The free electrons' plasma energy is 3.35 eV (3.8 along a, 2.1 along b and 3.9 along c). The plasmon is given for light polarised along c, where the crystal conducts best. That polarisation's ε₁ first rises through zero at 0.90 eV, but with an ε₂ of 10 that is too damped to count as a plasmon. The lowest zero that is sharp, or has little loss, is the plasmon at 21.63 eV.", "Up to 8 eV, the mean ε₂ of the transitions between bands has a local peak of 18 at 2.9 eV. For light polarised along c, the ε₂ of the transitions between bands is already over 1 at 0.3 eV, the lowest energy that is looked at, so no onset is given. A clear window, in which it stays under 1 just above the plasmon, is looked for only where the plasmon lies under 5 eV.", "At 633 nm, depending on the polarisation, it reflects 38% along a, 44% along b and 42% along c, a contrast of 5 points by the unrounded values.", "The absorption of a small sphere of it in water has no strong, clear peak between 0.5 and 5 eV, but rises to 41 μm² per μm³ by 5 eV. The sphere's plasmon needs ε₁ near −3.5 and a small ε₂.", "From 6.30 eV to 8 eV, the highest that is looked at, ε₁ is negative for one polarisation and positive for another, and that is the widest of several such stretches. But to count as hyperbolic it has to be larger in size than ε₂ in both, and no such range is 0.05 eV wide. Within that stretch it comes nearest at 7.00 eV, where ε is 0.93 + 7.2i along a, −0.36 + 7.8i along b and −0.95 + 7.4i along c."]}, "run_times": {"this_property": ["r²SCAN single point with independent-particle optics (11 atoms, 432 k-points, 147 bands, k·p interpolation between the k-points): 2.8 min on 4 vCPUs (AMD EPYC)."]}}